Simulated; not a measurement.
{"formula": "Ho", "space_group": "P6_3/mmc", "property": "relaxed structure and ground state", "method": {"name": "PBEsol", "program": "our DFT code", "in_general": "The crystal is relaxed with density functional theory in our DFT code, a plane-wave PAW code, using PBEsol, a GGA functional, with spin. DFT starts from a learned potential's guess (PET-MAD or PET-OMat) where that lies near the starting structure, and from the starting structure too where the guess goes far. A few collinear magnetic orders are tried wherever a moment survives, and the relaxation keeps the starting symmetry unless such an order lowers it. All this is at 0 K, for perfectly ordered crystals, without zero-point energy, spin–orbit coupling, a Hubbard U or long-range dispersion forces.", "caveats": ["Holding 4f in the core can leave false steps in formation energy against La and Lu, which keep it in the valence. We haven't measured them in PBEsol. A frozen 4f shell overstates the lanthanides' contraction. In our r²SCAN tests against measured cells, insulators' volumes were typically 2% too large with Pr or Nd and 1 to 2% too small with Dy to Tm, against 0.5% too large with Y, La or Lu.", "Our PAW files hold the 4f electrons of Ho in the core, as those of a trivalent ion, so its 4f moments and levels are left out unless a method treats that shell by name."]}, "notes": ["Ho is calculated as trivalent, with its 4f electrons held in the core, so their moment and levels are left out. Its PAW file is pslibrary's, regenerated by Quantum ESPRESSO 7.5's atomic code with an added f projector that was set by agreement with VASP.", "Holding 4f in the core can leave false steps in formation energy against La and Lu, which keep it in the valence. We haven't measured them in PBEsol. A frozen 4f shell overstates the lanthanides' contraction. In our r²SCAN tests against measured cells, insulators' volumes were typically 2% too large with Pr or Nd and 1 to 2% too small with Dy to Tm, against 0.5% too large with Y, La or Lu."], "structure": {"cell": {"a": 3.53, "c": 5.49}, "sites": [["Ho", "2c", "1/3", "2/3", 0.25]], "relaxed_in": "PBEsol", "starting_structure": "a measured one from the Crystallography Open Database", "before_relaxation": {"space_group": "P6_3/mmc", "cell": {"a": 3.577, "c": 5.616}, "sites": [["Ho", "2c", "1/3", "2/3", 0.25]]}}, "values": {"volume_Å3_per_atom": 29.62, "density_g_per_cm3": 9.25, "formation_energy_eV_per_atom": 0.0, "band_gap_eV": 0.0, "magnetic_order_without_4f_moments": "none"}, "measured": ["Measured at an unlisted temperature: a = 3.577 Å and c = 5.616 Å (Spedding et al., Acta Crystallographica, 1956; COD 9010994). The relaxed volume is 4.8% smaller."], "notes_on_the_results": {"notes": ["Relaxed Ho: space group P6_3/mmc, 2 atoms in the primitive cell, 29.62 Å³ per atom, 9.25 g/cm³", "Neighbours: Ho has 12 Ho (6 at 3.42 and 6 at 3.53 Å) [anticuboctahedron].", "Formation energy: 0.000 eV per atom, from hcp Ho (space group P6_3/mmc).", "Magnetism: no moments. No lower state came from starting with parallel or opposed spins. Ho's 4f moment is left out, since its 4f electrons are held in the core.", "Band gap (PBEsol): none, so it is a metal. The density of states at the Fermi level, averaged over about 0.1 eV, is 1.73 per eV per atom."]}, "run_times": {"this_calculation": ["Our DFT code, PBEsol single point, 6 runs: from 2 s (2 atoms, 1,152 k-points, light settings) to 12 s (4 atoms, 576 k-points, spin-polarised, light settings) on 4 vCPUs, summing to 39 s.", "Our DFT code, PBEsol relaxation, 2 runs (2 atoms): 6 s (1,764 k-points, 6 steps) and 26 s (4,332 k-points, 5 steps) on 4 vCPUs.", "Our DFT code, PBEsol single point with band energies (2 atoms, 847 k-points, bands at 300 k-points): 2 s on 4 vCPUs (AMD EPYC).", "Together these used 4.9 vCPU-minutes."]}}